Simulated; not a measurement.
{"formula": "C3H3InO6", "space_group": "P6_3", "property": "point defect", "of": {"defect": "Mg on In's site"}, "method": {"name": "DD-RSH-CAM supercell at one k-point, with the atoms held where r²SCAN+rVV10 left them after a search in PBEsol, and corrected for its size", "program": "VASP 6.6.1, with our DFT code for the band gap and the permittivities, and pydefect 0.10.1 for the correction", "known_error": "Four deep acceptors' levels were 0.4 to 1.2 eV deeper than measured."}, "notes": ["Charges from +1 to −1 were calculated, in a supercell of 156 atoms whose images lie 12.5 Å apart. There, at one mean-value k-point, away from Γ, VASP relaxed eight defect structures with PBEsol, and then, with r²SCAN+rVV10, the best at each charge that the defect held. A relaxation stops, often at its first step in the second functional, once it is predicted to gain under 4 meV more in the first or 8 meV in the second, and that gain is counted. One that runs out of steps may have up to 50 meV left. The size correction (after Kumagai and Oba) uses a static permittivity of 4.6 to 5.0 by axis.", "Only the nearest neighbours are listed, so longer bonds may be left out.", "In our tests on nine oxides of Zn, Cd or main-group metals, DD-RSH-CAM's gap was always wider than the measured one, by 0.7 eV on average. So this gap may be too wide, and levels may lie nearer one edge or both than is given.", "The remaining notes are on the crystal's structure and ground state.", "The gap in r²SCAN+rVV10 is typically 20 to 30% too narrow, by our tests."], "caution": "Some of these results are doubtful; see the notes after them.", "structure": {"cell": {"a": 12.521, "c": 6.734}, "sites": [["In", "6c", 0.0199, 0.3458, 0], ["H", "6c", -0.0148, 0.1419, 0.6744], ["H", "6c", 0.2039, 0.6971, 0.788], ["H", "6c", 0.2197, 0.5382, 0.268], ["C", "6c", 0.0802, 0.2182, 0.6601], ["C", "6c", 0.1251, 0.6066, 0.8239], ["C", "6c", 0.2243, 0.7639, 0.2827], ["O", "6c", 0.0196, 0.5775, 0.7601], ["O", "6c", 0.0477, 0.8485, 0.5531], ["O", "6c", 0.1124, 0.3187, 0.7478], ["O", "6c", 0.1469, 0.5374, 0.9313], ["O", "6c", 0.1555, 0.6815, 0.4043], ["O", "6c", 0.1736, 0.3647, 0.1812]], "relaxed_in": "r²SCAN+rVV10", "starting_structure": "a measured one from the Crystallography Open Database"}, "values": {"host_band_gap_eV": 9.93, "stable_charges": [0, -1], "further_charges_may_be_stable": true, "transition_levels": [{"charges": "0/-1", "above_valence_band_eV": 3.13, "below_conduction_band_eV": 6.81}]}, "ground_state": {"method": "r²SCAN+rVV10", "program": "our DFT code", "energy_above_hull_meV_per_atom": 130, "magnetic_order": "none"}, "notes_on_the_results": {"notes": ["VASP then ran DD-RSH-CAM on three of the defect's structures and on the perfect cell, with the atoms held. Those are the states that were stable in r²SCAN or might become so, and the hybrid hasn't tested any other charge. The valence-band top is the perfect cell's highest level, moved by r²SCAN's step from its k-point to the true top, and the gap of 9.9 eV is DD-RSH-CAM's by our DFT code. DD-RSH-CAM's share of exact exchange falls from 100% at short range to 40% at long range, which is the inverse of the crystal's electronic permittivity, and is half way between at 0.4 Å.", "As the Fermi level rises through the gap, the defect's charge goes from 0 to −1. (0/−1) lies 3.13 eV above the valence-band top and 6.81 eV below the conduction-band bottom. No positive state was found to be stable in the gap (but no starting structure put a second hole into the first one's distortion).", "Counting from the valence-band top, the study from r²SCAN+rVV10's energies, in HSE06's gap of 6.8 eV, has (0/−1) at 2.17 eV. That puts (0/−1) 4.63 eV below HSE06's conduction-band bottom. That study's energy at a charge of 0 isn't plain r²SCAN's, whose self-interaction tends to spread a carrier. The trapped hole's energy is taken from its orbital, as calculated in the same structure without that carrier.", "At a charge of −1, it has 6 O at 2.05 to 2.09 Å, where In had 6 O at 2.15 to 2.19 Å. At a charge of 0, with one unpaired electron and 86% of the atoms' spin on one O, it has 5 O at 1.99 to 2.05 Å, where In had 6 O at 2.15 to 2.19 Å (of which 1 O is now 2.74 Å away), and lies 0.3 Å off the site, and one O atom has moved 0.7 Å off its site.", "At a charge of 0, DD-RSH-CAM leaves a force of 2.1 eV/Å, net of any in the perfect cell, on an atom, so that state might gain up to some tenths of an eV by relaxing. With self-interaction taken out, the study in r²SCAN traps a hole 2.17 eV from the valence-band top, at a charge of 0. Methods can differ by half an eV or more on such a carrier, even on one structure."]}, "run_times": {"this_property": ["Our DFT code, r²SCAN DFPT permittivity and Born charges with their ground state (78 atoms, 16 k-points, further k-points of its own for the field's response): 44 s on 16 vCPUs (Intel Xeon).", "Our DFT code, RPA@r²SCAN dielectric matrix at one q-point with its ground state (78 atoms, 2 k-points, 3,814 empty bands, 100 eV screening cutoff): 13 min on 16 vCPUs (Intel Xeon).", "Our DFT code, DD-RSH-CAM single point (78 atoms, 12 k-points): 4.2 min on 32 vCPUs (Intel Xeon).", "Our DFT code, r²SCAN single point, 2 runs (78 atoms): 17 s (16 k-points) and 25 s (54 k-points) on 16 vCPUs.", "Our DFT code, r²SCAN single point with band energies, 3 runs (78 atoms): from 13 s (16 k-points, bands at 3 k-points) to 29 s (16 k-points, bands at 28 k-points) on 16 vCPUs (AMD EPYC), summing to 61 s.", "Our DFT code, HSE06 single point (78 atoms, 12 k-points): 3.9 min on 32 vCPUs (Intel Xeon).", "Our DFT code, r²SCAN DFPT Γ-point phonons, permittivity and Born charges with their ground state (78 atoms, 16 k-points, further k-points of its own for the field's response): 7.1 min on 16 vCPUs (AMD EPYC).", "pydefect, finite-size charge corrections, 19 runs: 2 to 5 s each on 4 vCPUs, summing to 51 s.", "Its runs, timed or not, include those on the perfect crystal, and the semilocal search for the defect's structures."]}}